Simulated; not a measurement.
{"formula": "W2Ga2Al7", "space_group": "C2/m", "property": "electric field gradients and quadrupole couplings", "method": {"name": "r²SCAN", "program": "dft", "known_error": "In our tests on 74 crystals, 83 quadrupole couplings of various elements lay typically 10% from the measured ones, and within 25% four times in five, though small ones can be far off."}, "notes": ["The gradients are for atoms at rest. Vzz is the tensor's principal value of largest size. A coupling is the size of eQVzz/h, for the isotope's tabulated quadrupole moment Q (Stone, IAEA, INDC(NDS)-0833, 2021). A site's number counts its element's sites in the structure's order.", "Spin–orbit coupling is left out, which can move the gradients at and beside W. In our tests it moved some heavy elements' by next to nothing, and Bi's in Bi₂Se₃ by over half.", "We haven't compared a gradient at W with measurement, so the known error doesn't cover it."], "caution": "Some of these results are doubtful; see the notes after them.", "values": {"sites": {"W": {"Vzz_1e21_V_per_m2": 10.5, "asymmetry": 0.74}, "Ga": {"Vzz_1e21_V_per_m2": 8.68, "asymmetry": 0.15, "isotope": "69Ga", "quadrupole_coupling_size_MHz": 35.9, "highest_NQR_line_MHz": 18.0}, "Al1": {"Vzz_1e21_V_per_m2": -5.29, "asymmetry": 0.46, "Vzz_axis": "towards a neighbouring W", "isotope": "27Al", "quadrupole_coupling_size_MHz": 18.8, "highest_NQR_line_MHz": 5.41}, "Al2": {"Vzz_1e21_V_per_m2": -2.24, "asymmetry": 0.14, "Vzz_axis": "towards a neighbouring W", "isotope": "27Al", "quadrupole_coupling_size_MHz": 7.93, "highest_NQR_line_MHz": 2.37}, "Al3": {"Vzz_1e21_V_per_m2": 2.82, "asymmetry": 0.7, "Vzz_axis": "at 64° to its shortest bond (to Ga)", "isotope": "27Al", "quadrupole_coupling_size_MHz": 10.0, "highest_NQR_line_MHz": 2.78}}}, "structure": {"cell": {"a": 7.051, "b": 8.144, "c": 6.551, "beta": 110.55}, "sites": [["W", "4i", 0.3895, 0, 0.6979], ["Ga", "4g", 0, 0.2641, 0], ["Al", "2c", 0, 0, 0.5], ["Al", "4i", 0.2107, 0, 0.9859], ["Al", "8j", 0.1906, 0.3038, 0.6588]], "relaxed_in": "r²SCAN", "starting_structure": "a calculated one from the Alexandria database"}, "ground_state": {"method": "r²SCAN", "program": "dft", "energy_above_hull_meV_per_atom": 104, "magnetic_order": "none"}, "notes_on_the_results": {"notes": ["By Löwdin's projections, Al1's p orbital along the axis of Vzz holds 0.82 electrons, and the two across it 0.59 each on average; Al2's p orbital along the axis of Vzz holds 0.75 electrons, and the two across it 0.64 each on average; Al3's p orbital along the axis of Vzz holds 0.61 electrons, and the two across it 0.74 each on average. These counts move charge from anions to cations, so they compare only between sites with like neighbours, and to about 0.03 electron. In our tests such counts followed large changes of a gradient, but not always those of about 10%.", "At W and Ga, a coarser mesh of k-points may change the gradient by up to a quarter, or by 0.04 × 10²¹ V/m² where it is small."]}, "run_times": {"this_property": ["r²SCAN single point with electric field gradients, 2 runs (11 atoms): 9 s (504 k-points) and 23 s (1,080 k-points) on 16 vCPUs.", "r²SCAN single point (11 atoms, 504 k-points): 13 s on 16 vCPUs (Intel Xeon).", "Together these used 12 vCPU-minutes."]}}